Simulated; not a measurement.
{"formula": "RbMnNpBr6", "space_group": "P-31c", "property": "band gap", "method": {"name": "HSE06, without phonons or spin–orbit coupling", "program": "dft", "known_error": "We have no test on such magnets, and in our tests on four magnetic dioxides of actinides HSE06 missed the measured gap by 0.3 eV on average."}, "notes": ["Whether the gap is direct is judged in the zone of the magnetic cell, which is twice as large as the crystal's primitive cell and folds its bands.", "Excitations within a partly filled d shell can absorb light far below this gap.", "Spin–orbit coupling, which is left out, splits a partly filled f shell, and may change this gap markedly.", "The remaining notes are on the crystal's structure and ground state.", "A partly filled 5f shell has several states in r²SCAN, and a calculation can end in one that is up to 0.1 eV per atom above the lowest, with another gap and another ranking of the magnetic orders.", "The ground state's moments on neptunium are the spins alone, without the orbital moments that spin–orbit coupling brings. The real moments on neptunium, and their order, may be quite different, or they may vanish.", "r²SCAN puts the filled 5f levels of neptunium too high and the empty ones too low, so the real gap may be much wider than r²SCAN's, as it was by 1.5 to 2 eV in our tests of three dioxides.", "r²SCAN+U+rVV10 can choose the wrong magnetic order, or give one to a crystal that really has none."], "caution": "The crystal's structure or ground state is in some doubt; see the notes after the results.", "values": {"band_gap_eV": 3.77, "gap_type": "indirect", "least_direct_gap_eV": 3.83, "band_gap_with_spin_orbit_eV": null, "sizes_of_the_largest_moments_within_atomic_spheres_μB": {"Mn": 4.57, "Np": 3.77}}, "structure": {"cell": {"a": 7.275, "c": 14.316}, "sites": [["Rb", "2b", 0, 0, 0], ["Mn", "2c", "1/3", "2/3", 0.25], ["Np", "2d", "2/3", "1/3", 0.25], ["Br", "12i", 0.0201, 0.384, 0.1377]], "relaxed_in": "r²SCAN+U+rVV10 (U = 1.7 eV on Mn)", "starting_structure": "a calculated one from the Alexandria database"}, "ground_state": {"method": "r²SCAN+U+rVV10", "program": "dft", "energy_above_hull_meV_per_atom": 61, "band_gap_eV": 1.92, "band_gap_with_spin_orbit_eV": 1.85, "magnetic_order": "antiferromagnetic"}, "notes_on_the_results": {"notes": ["HSE06 with spin–orbit coupling isn't set up here for magnets. The change that the coupling makes in r²SCAN+U+rVV10 would leave a gap of 3.70 eV, but what it does to this partly filled shell there needn't hold in HSE06.", "The remaining notes are on the crystal's structure and ground state.", "In its magnetic order, a distortion strains the crystal by up to 1.0% and shifts atoms by up to 0.05 Å, which is averaged out in the structure that is given."]}, "run_times": {"this_property": ["HSE06 single point with band energies, 2 runs (36 atoms, 4 k-points, bands at 6 k-points, spin-polarised): 15 min each on 32 vCPUs (AMD EPYC).", "PBEsol+U single point, with its SCF unconverged (36 atoms, 2 k-points, spin-polarised): 8.1 min on 4 vCPUs (AMD EPYC).", "PBEsol+U single point, 2 runs (36 atoms, 2 k-points, spin-polarised): 16 s to 2.9 min each on 4 vCPUs (AMD EPYC).", "PBEsol+U search for the lowest filling of the orbitals (36 atoms, 2 k-points, spin-polarised, light settings): 62 s on 4 vCPUs (AMD EPYC).", "Together these used 17 vCPU-hours."]}}